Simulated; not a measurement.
{"formula": "Rb6InP3", "space_group": "P1", "property": "electric field gradients and quadrupole couplings", "method": {"name": "r²SCAN+rVV10", "program": "dft", "known_error": "In our tests on 74 crystals, 83 quadrupole couplings of various elements lay typically 10% from the measured ones, and within 25% four times in five, though small ones can be far off."}, "notes": ["The gradients are for atoms at rest. Vzz is the tensor's principal value of largest size. A coupling is the size of eQVzz/h, for the isotope's tabulated quadrupole moment Q (Stone, IAEA, INDC(NDS)-0833, 2021). A site's number counts its element's sites in the structure's order.", "Spin–orbit coupling is left out, which can move the gradients at and beside In. In our tests it moved some heavy elements' by next to nothing, and Bi's in Bi₂Se₃ by over half."], "caution": "Some of these results are doubtful; see the notes after them.", "values": {"sites": {"Rb1": {"Vzz_1e21_V_per_m2": 2.6, "asymmetry": 0.75, "isotope": "87Rb", "quadrupole_coupling_size_MHz": 8.4, "highest_NQR_line_MHz": 4.58}, "Rb2": {"Vzz_1e21_V_per_m2": -3.36, "asymmetry": 0.65, "isotope": "87Rb", "quadrupole_coupling_size_MHz": 10.8, "highest_NQR_line_MHz": 5.79}, "Rb3": {"Vzz_1e21_V_per_m2": -4.23, "asymmetry": 0.67, "isotope": "87Rb", "quadrupole_coupling_size_MHz": 13.6, "highest_NQR_line_MHz": 7.32}, "Rb4": {"Vzz_1e21_V_per_m2": -1.64, "asymmetry": 0.67, "isotope": "87Rb", "quadrupole_coupling_size_MHz": 5.29, "highest_NQR_line_MHz": 2.83}, "Rb5": {"Vzz_1e21_V_per_m2": -2.42, "asymmetry": 1.0, "isotope": "87Rb", "quadrupole_coupling_size_MHz": 7.8, "highest_NQR_line_MHz": 4.5}, "Rb6": {"Vzz_1e21_V_per_m2": 3.33, "asymmetry": 1.0, "isotope": "87Rb", "quadrupole_coupling_size_MHz": 10.7, "highest_NQR_line_MHz": 6.2}, "Rb7": {"Vzz_1e21_V_per_m2": -6.19, "asymmetry": 0.48, "isotope": "87Rb", "quadrupole_coupling_size_MHz": 20.0, "highest_NQR_line_MHz": 10.4}, "Rb8": {"Vzz_1e21_V_per_m2": -3.52, "asymmetry": 0.4, "isotope": "87Rb", "quadrupole_coupling_size_MHz": 11.3, "highest_NQR_line_MHz": 5.82}, "Rb9": {"Vzz_1e21_V_per_m2": 4.94, "asymmetry": 0.6, "isotope": "87Rb", "quadrupole_coupling_size_MHz": 16.0, "highest_NQR_line_MHz": 8.43}, "Rb10": {"Vzz_1e21_V_per_m2": -5.46, "asymmetry": 0.53, "isotope": "87Rb", "quadrupole_coupling_size_MHz": 17.6, "highest_NQR_line_MHz": 9.21}, "Rb11": {"Vzz_1e21_V_per_m2": -5.89, "asymmetry": 0.39, "isotope": "87Rb", "quadrupole_coupling_size_MHz": 19.0, "highest_NQR_line_MHz": 9.75}, "Rb12": {"Vzz_1e21_V_per_m2": 3.6, "asymmetry": 0.72, "isotope": "87Rb", "quadrupole_coupling_size_MHz": 11.6, "highest_NQR_line_MHz": 6.3}, "In1": {"Vzz_1e21_V_per_m2": 26.2, "asymmetry": 0.03, "Vzz_axis": "at 87° to its shortest bond (to P)", "isotope": "115In", "quadrupole_coupling_size_MHz": 489, "highest_NQR_line_MHz": 81.5}, "In2": {"Vzz_1e21_V_per_m2": 27.4, "asymmetry": 0.1, "Vzz_axis": "at 89° to its shortest bond (to P)", "isotope": "115In", "quadrupole_coupling_size_MHz": 511, "highest_NQR_line_MHz": 85.1}, "P1": {"Vzz_1e21_V_per_m2": 5.36, "asymmetry": 0.82}, "P2": {"Vzz_1e21_V_per_m2": 5.63, "asymmetry": 0.81}, "P3": {"Vzz_1e21_V_per_m2": 5.76, "asymmetry": 0.82}, "P4": {"Vzz_1e21_V_per_m2": 6.24, "asymmetry": 0.7}, "P5": {"Vzz_1e21_V_per_m2": 6.65, "asymmetry": 0.52}, "P6": {"Vzz_1e21_V_per_m2": 6.07, "asymmetry": 0.72}}}, "structure": {"cell": {"a": 9.185, "b": 9.174, "c": 10.258, "alpha": 73.08, "beta": 81.73, "gamma": 60.11}, "sites": [["Rb", "1a", 0, 0, 0], ["Rb", "1a", 0.0067, 0.2088, 0.2769], ["Rb", "1a", 0.2476, 0.6132, 0.2791], ["Rb", "1a", 0.2873, 0.3713, 0.0117], ["Rb", "1a", 0.3072, 0.1244, 0.7317], ["Rb", "1a", 0.3743, 0.83, 0.4753], ["Rb", "1a", 0.4122, 0.6839, 0.8311], ["Rb", "1a", 0.6195, 0.2735, 0.5053], ["Rb", "1a", 0.6517, 0.9869, 0.273], ["Rb", "1a", 0.6734, 1.0103, 0.8848], ["Rb", "1a", 0.8965, 0.4756, 0.8638], ["Rb", "1a", 0.9328, 0.5002, 0.4964], ["In", "1a", 0.6325, 0.6505, 0.1352], ["In", "1a", 0.9788, 0.8179, 0.6335], ["P", "1a", 0.0062, 0.0733, 0.6483], ["P", "1a", 0.2402, 0.5285, 0.6434], ["P", "1a", 0.3618, 0.9396, 0.1096], ["P", "1a", 0.6287, 0.3777, 0.1259], ["P", "1a", 0.6861, 0.8498, 0.6221], ["P", "1a", 0.9134, 0.6399, 0.1398]], "relaxed_in": "r²SCAN+rVV10", "starting_structure": "a guess, made by putting other elements into another crystal's structure, and relaxing or resizing it with learned potentials"}, "ground_state": {"method": "r²SCAN+rVV10", "program": "dft", "energy_above_hull_meV_per_atom": 0, "magnetic_order": "none"}, "notes_on_the_results": {"notes": ["By Löwdin's projections, In1's p orbital along the axis of Vzz holds 0.61 electrons, and the two across it 0.69 each on average; In2's p orbital along the axis of Vzz holds 0.59 electrons, and the two across it 0.69 each on average. These counts move charge from anions to cations, so they compare only between sites with like neighbours, and to about 0.03 electron. In our tests an imbalance of under 0.2 electron followed the gradient poorly.", "Where the asymmetry is near 1, Vzz's sign and axis say little.", "The remaining notes are on the crystal's structure and ground state.", "At its size, the gap in r²SCAN+rVV10 is typically 20 to 40% too narrow, by our tests, and can be under half the real one."]}, "run_times": {"this_property": ["r²SCAN+rVV10 single point with electric field gradients (20 atoms, 60 k-points): 29 s on 16 vCPUs (AMD EPYC).", "r²SCAN+rVV10 single point (20 atoms, 60 k-points): 30 s on 16 vCPUs (AMD EPYC).", "Together these used 16 vCPU-minutes."]}}